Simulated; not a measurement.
{"formula": "Ca3Be2(HPO4)2(PO4)2·4H2O", "space_group": "P-1", "property": "dielectric response", "method": {"name": "r²SCAN perturbation theory, at 0 K", "program": "dft"}, "notes": ["Harmonic stretches of bonds to H lie several per cent above the real ones.", "Any group that turns in the real crystal, and would add to the static permittivity, is held here in one orientation.", "The indices and the reflectance, at normal incidence, hold well below the gap and above the vibrations, and the polarisability is by Clausius and Mossotti's relation. A single permittivity is a mean over directions, and the single index and the reflectance follow from the mean electronic permittivity. The principal indices are listed lowest first, and the birefringence is their spread.", "Tensors have x along a and y in the plane of a and b, and a Born tensor is that of the atom at its site's listed position, with a row for each direction of the field. An element's sites are numbered in the structure's order.", "The listed frequencies are harmonic, at Γ and transverse, with each degenerate set given once. Stability away from Γ wasn't calculated.", "The remaining notes are on the crystal's structure and ground state.", "The gap in r²SCAN is typically 20 to 30% too narrow, by our tests."], "values": {"static_permittivity": 7.25, "electronic_permittivity": 2.52, "ionic_permittivity": 4.73, "refractive_index": 1.59, "principal_refractive_indices": [1.577, 1.58, 1.607], "birefringence": 0.03, "reflectance_below_the_gap": 0.052, "electronic_polarisability_Å3_per_formula_unit": 30.7, "static_permittivity_tensor": [[8.35, -1.61, -0.55], [-1.61, 6.85, 0.26], [-0.55, 0.26, 6.55]], "electronic_permittivity_tensor": [[2.58, 0, -0.02], [0, 2.49, 0], [-0.02, 0, 2.5]], "born_charges_e": [{"site": "Ca1", "mean": 2.45, "tensor": [[2.51, 0.24, -0.14], [0.3, 2.3, 0.06], [0.08, 0.12, 2.53]]}, {"site": "Ca2", "mean": 2.39, "tensor": [[2.5, -0.21, -0.03], [0, 2.34, -0.07], [0.02, -0.04, 2.33]]}, {"site": "Be", "mean": 1.97, "tensor": [[1.9, 0.17, 0.04], [-0.21, 2.18, -0.02], [-0.02, 0.04, 1.83]]}, {"site": "H1", "mean": 0.6, "tensor": [[0.4, -0.17, -0.15], [-0.15, 0.69, 0.27], [-0.15, 0.25, 0.71]]}, {"site": "H2", "mean": 0.61, "tensor": [[0.82, 0.19, 0.3], [0.18, 0.46, 0.05], [0.28, 0.04, 0.56]]}, {"site": "H3", "mean": 0.6, "tensor": [[0.24, 0.01, -0.02], [0.02, 0.71, -0.31], [-0.01, -0.43, 0.85]]}, {"site": "H4", "mean": 0.59, "tensor": [[0.8, 0.18, -0.33], [0.18, 0.44, -0.08], [-0.33, -0.06, 0.52]]}, {"site": "H5", "mean": 0.74, "tensor": [[1.31, -0.27, 0.08], [-0.47, 0.47, 0], [0.08, 0.04, 0.43]]}, {"site": "P1", "mean": 3.33, "tensor": [[3.33, 0.09, -0.11], [0.04, 3.3, 0.11], [-0.17, 0.15, 3.36]]}, {"site": "P2", "mean": 3.34, "tensor": [[3.47, -0.05, 0.11], [0.05, 3.32, 0.1], [-0.08, 0.06, 3.22]]}, {"site": "O1", "mean": -1.64, "tensor": [[-2.11, 0.36, 0.35], [0.33, -1.54, -0.05], [0.26, -0.05, -1.26]]}, {"site": "O2", "mean": -1.63, "tensor": [[-2.13, 0.25, 0.14], [0.21, -1.39, 0.04], [0.19, 0.02, -1.36]]}, {"site": "O3", "mean": -1.15, "tensor": [[-1.08, 0.04, -0.02], [0.02, -1.14, -0.02], [-0.05, -0.01, -1.21]]}, {"site": "O4", "mean": -1.15, "tensor": [[-0.97, -0.1, 0.12], [-0.04, -1.12, 0], [0.15, 0.09, -1.37]]}, {"site": "O5", "mean": -1.76, "tensor": [[-1.59, 0.03, 0.05], [0.08, -1.55, -0.4], [0.01, -0.43, -2.13]]}, {"site": "O6", "mean": -1.65, "tensor": [[-1.66, 0.11, 0.19], [0.15, -1.39, -0.58], [0.23, -0.59, -1.89]]}, {"site": "O7", "mean": -1.67, "tensor": [[-1.67, 0.2, -0.3], [0.26, -1.48, 0.59], [-0.27, 0.54, -1.87]]}, {"site": "O8", "mean": -1.38, "tensor": [[-1.49, 0.35, -0.31], [0.43, -1.21, 0.44], [-0.2, 0.38, -1.44]]}, {"site": "O9", "mean": -1.7, "tensor": [[-1.65, -0.69, 0.05], [-0.62, -2.18, -0.25], [0.07, -0.26, -1.28]]}, {"site": "O10", "mean": -1.66, "tensor": [[-1.67, -0.62, -0.09], [-0.61, -2.06, 0.19], [-0.05, 0.21, -1.26]]}], "infrared_active_frequencies_cm-1": [40, 111, 129, 148, 161, 174, 183, 194, 199, 204, 218, 226, 232, 241, 247, 271, 276, 281, 304, 322, 343, 384, 406, 439, 468, 507, 527, 536, 546, 550, 589, 599, 650, 704, 728, 746, 772, 787, 822, 842, 907, 952, 1010, 1012, 1035, 1059, 1082, 1090, 1163, 1236, 1636, 1682, 3124, 3377, 3449, 3458, 3491], "permittivity_that_each_adds": [1.11, 0.05, 0.18, 0.26, 0.21, 0.05, 0.36, 0.02, 0.04, 0.09, 0.28, 0.09, 0.21, 0.03, 0.04, 0.08, 0.07, 0.07, 0.11, 0.03, 0.02, 0.0, 0.01, 0.05, 0.02, 0.06, 0.06, 0.09, 0.08, 0.04, 0.0, 0.06, 0.04, 0.13, 0.07, 0.02, 0.05, 0.03, 0.02, 0.01, 0.06, 0.01, 0.04, 0.03, 0.06, 0.1, 0.11, 0.01, 0.01, 0.01, 0.0, 0.0, 0.02, 0.01, 0.01, 0.01, 0.01], "other_optical_frequencies_cm-1": [99, 114, 122, 128, 145, 156, 172, 177, 193, 202, 206, 210, 222, 234, 242, 257, 261, 270, 276, 312, 335, 405, 427, 449, 472, 498, 512, 536, 552, 564, 579, 599, 642, 712, 751, 773, 807, 820, 837, 874, 909, 953, 1001, 1022, 1035, 1061, 1089, 1111, 1143, 1221, 1656, 1694, 3111, 3379, 3441, 3459, 3483], "highest_polar_longitudinal_frequency_cm-1": 3514}, "measured": ["Measured: refractive index 1.588 (parafransoletite, at 589 nm, greatest principal value).", "Measured: refractive index 1.564 (parafransoletite, at 589 nm, middle principal value)."], "structure": {"cell": {"a": 7.04, "b": 7.312, "c": 7.671, "alpha": 101.74, "beta": 94.8, "gamma": 96.66}, "sites": [["Ca", "1a", 0, 0, 0], ["Ca", "2i", 0.0237, 0.2901, 0.6087], ["Be", "2i", 0.4843, 0.7344, 0.4192], ["H", "2i", 0.1705, 0.6505, 0.0308], ["H", "2i", 0.2815, 0.8171, 0.1697], ["H", "2i", 0.2723, 0.3595, 0.9534], ["H", "2i", 0.3718, 0.4814, 0.8324], ["H", "2i", 0.5028, 0.8453, 0.8818], ["P", "2i", 0.2691, 0.3565, 0.3016], ["P", "2i", 0.3164, 0.956, 0.6989], ["O", "2i", 0.0715, 0.4148, 0.332], ["O", "2i", 0.1158, 0.0123, 0.7137], ["O", "2i", 0.1497, 0.7578, 0.1244], ["O", "2i", 0.248, 0.4466, 0.8747], ["O", "2i", 0.2676, 0.2164, 0.1215], ["O", "2i", 0.3063, 0.8056, 0.5247], ["O", "2i", 0.3185, 0.2563, 0.4569], ["O", "2i", 0.365, 0.8634, 0.8627], ["O", "2i", 0.4228, 0.5241, 0.302], ["O", "2i", 0.4739, 0.122, 0.7143]], "relaxed_in": "r²SCAN", "starting_structure": "a measured one from the Crystallography Open Database"}, "ground_state": {"method": "r²SCAN", "program": "dft", "energy_above_hull_meV_per_atom": 0, "magnetic_order": "none"}, "notes_on_the_results": {"notes": ["Of the 4.73 that the ions add to the mean permittivity, 1.11 comes from the vibration at 40 cm⁻¹ (kinetic energy 49% O and 44% Ca). The polar vibrations' mean frequency, weighted by what each adds and taken over inverse squares, is 79 cm⁻¹.", "The lowest optical vibration's kinetic energy is 49% O and 44% Ca, and the highest one's 94% H.", "The structure's symmetry forbids piezoelectricity."], "on_the_method": {"known_error": "In our tests against measurements, in r²SCAN, electronic permittivities of main-group and closed-shell compounds were typically 4% too high (65 crystals), and static ones under 20 were 4% off (85, mostly measured at room temperature), but no tested crystal was molecular or hydrogen-bonded."}}, "run_times": {"this_property": ["r²SCAN DFPT Γ-point phonons, permittivity and Born charges with their ground state (39 atoms, 36 k-points, further k-points of its own for the field's response): 3.2 min on 16 vCPUs (Intel Xeon)."]}}